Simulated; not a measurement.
{"molecule": "MoCp(CO)(NO)", "what": "The cross section and rate for the ionisation of carbonyl(cyclopentadienyl)(nitrosyl)molybdenum by electrons, with its polarisability, in the gas", "formula": "C6H5MoNO2", "ligands": {"Cp": "cyclopentadienyl", "CO": "carbonyl", "NO": "nitrosyl"}, "about": "Each species is calculated as one molecule in vacuum, in its lowest form found. Molecules are chosen to fill series, and some have never been made.", "series": ["The ions of MCp(CO)(NO), in the gas", "The ions of Mo(CO)(NO)X, in the gas", "The ions of MoCp(CO)ₙ(NO), in the gas"], "method": {"structure": "The lowest form found of the neutral, a singlet, from starts that the learned potential OrbMol-v2 proposed. It was relaxed in ωB97X-D3(BJ), in PySCF.", "cross_section": "The binary-encounter-Bethe (BEB) model of Kim and Rudd (Phys. Rev. A 50, 3954), a formula with no fitted constant, on the binding and kinetic energies of Hartree–Fock orbitals from PySCF 2.15.1. Those are in def2-TZVP. The level with the largest share (60%) of the orbital that ωB97X-D3(BJ)'s ion lacks is moved to ωB97M-V's vertical ionisation energy, as is any that lies above that, and the others keep Hartree–Fock's energies, which are often too deep. The rates depend strongly on those levels, so they're rougher than the peak. It's the total over all the ions that a collision gives, but leaves out excitation followed by autoionisation. Orbitals of like energies are listed together. Atoms beyond Ne have that basis uncontracted, and SBKJC core potentials, after Huo and Kim (Chem. Phys. Lett. 319, 576). Ionisation from those cores is left out.", "on_G₀W₀'s_levels": "The same sum, on ωB97X-D3(BJ)'s orbitals in that basis, with their binding energies from PySCF's G₀W₀ (density-fitted, by analytic continuation), and with no level moved. Each estimates a band of the photoelectron spectrum, without spin–orbit coupling, though beyond about 20 eV a real band often breaks up into satellites. Levels that DFT puts deeper than 40 eV only keep DFT's energies, and are marked so. A level's make-up is Löwdin's, in the free atoms' orbitals.", "dipole_and_polarisability": "ωB97M-V without its VV10 term, in PySCF, with all electrons in x2c-TZVPPall and diffuse functions. The polarisability is the electronic part alone, from the dipole in small static fields."}, "checks_against_measurements": ["On 1 measured peak cross section of a transition metal's compound, BEB on Hartree–Fock's levels is off by 0.30 Å² (2.0%), but that is too few to judge. BEB on G₀W₀'s levels is off by 9.7%.", "The rates, and the cross sections away from the peak, aren't checked.", "On 23 measured first photoelectron bands of transition metals' compounds (mostly closed shells), G₀W₀ is off by a mean of 0.25 eV (2.6%) and at most 0.7 eV, which passes the limit of 5% that was set beforehand. Their deeper levels aren't checked.", "On 16 measured polarisabilities (of hydrides, halides, three metallocenes and OsO4), ωB97M-V is off by a mean of 0.31 Å³ (3.6%), which passes the limit of 6% that was set beforehand, as do its trends. It had no case like this one, so this counts as unchecked."], "doubts": ["Some of these results are doubtful; see the notes after them."], "vertical_ionisation_energy_eV": {"ωB97M-V": 7.19, "PBE0-D3(BJ)": 7.19, "r²SCAN-D4": 7.18, "B2GP-PLYP-D3(BJ)": 8.08}, "Hartree–Fock_orbitals_[binding_eV,kinetic_eV,electrons]": [[8.3, 45.8, 2, "moved to the ionisation energy"], [8.7, 49.6, 4], [10.4, 34.5, 4], [14.8, 31.1, 2], [15.0, 36.7, 4], [15.8, 34.5, 4], [16.5, 53.3, 2], [17.0, 50.3, 4], [17.2, 48.3, 2], [17.6, 51.5, 2], [18.4, 65.0, 2], [20.0, 26.3, 2], [20.9, 36.3, 4], [21.4, 66.9, 2], [24.8, 73.2, 2], [27.0, 41.4, 4], [32.6, 38.8, 2], [40.3, 77.0, 2], [41.1, 74.6, 2], [50.7, 49.3, 6], [81.8, 32.6, 2], [307.0, 436.0, 12], [427.5, 602.3, 2], [560.9, 794.5, 4]], "BEB_cross_section_Å²": {"8 eV": 0.181, "10 eV": 1.01, "12 eV": 2.35, "15 eV": 4.23, "20 eV": 7.97, "30 eV": 14.2, "50 eV": 19.6, "70 eV": 21.1, "100 eV": 20.9, "200 eV": 17.0, "500 eV": 10.2, "1000 eV": 6.26}, "its_peak": {"eV": 79, "Å²": 21.2}, "BEB_rate_coefficient_for_Maxwellian_electrons_m³_per_s": {"kT = 2 eV": {"value": 1.2e-15, "with_the_methods'_highest_and_lowest_ionisation_energies": [9.5e-16, 1.2e-15]}, "kT = 3 eV": {"value": 6.9e-15, "with_the_methods'_highest_and_lowest_ionisation_energies": [5.8e-15, 6.9e-15]}, "kT = 5 eV": {"value": 3.4e-14, "with_the_methods'_highest_and_lowest_ionisation_energies": [3.1e-14, 3.4e-14]}, "kT = 10 eV": {"value": 1.5e-13, "with_the_methods'_highest_and_lowest_ionisation_energies": [1.4e-13, 1.5e-13]}}, "on_G₀W₀'s_levels": {"G₀W₀_levels_[binding_eV,kinetic_eV,electrons,make-up]": [[7.2, 46.1, 2, "63% Mo 4d, 20% C 2p"], [8.0, 54.2, 2, "45% Mo 4d, 33% O 2p"], [8.2, 53.3, 2, "48% Mo 4d, 33% O 2p"], [9.8, 35.9, 2, "74% C 2p"], [10.0, 34.9, 2, "75% C 2p"], [13.5, 37.3, 6, "75% C 2p"], [14.3, 35.4, 4, "69% C 2p, 23% H 1s"], [14.7, 52.3, 4, "59% O 2p, 29% C 2p"], [14.8, 47.0, 2, "38% C 2p, 35% O 2p"], [15.0, 51.1, 4, "46% O 2p, 42% N 2p"], [15.8, 65.2, 2, "42% O 2p, 20% N 2p"], [18.0, 42.2, 2, "35% C 2p"], [18.1, 50.4, 2, "28% O 2p, 26% C 2p"], [18.5, 37.2, 4, "48% C 2p, 25% C 2s"], [20.7, 74.4, 2, "36% N 2s, 22% O 2s"], [23.1, 42.2, 4, "55% C 2s, 29% C 2p"], [27.4, 39.4, 2, "62% C 2s, 24% C 2p"], [33.6, 78.2, 2, "58% O 2s"], [34.5, 75.8, 2, "46% O 2s, 26% N 2s"], [45.1, 49.4, 6, "96% Mo 4p", "DFT's"], [72.0, 32.9, 2, "94% Mo 4s", "DFT's"], [280.8, 435.4, 12, "99% C 1s", "DFT's"], [395.5, 601.4, 2, "100% N 1s", "DFT's"], [524.2, 793.7, 4, "100% O 1s", "DFT's"]], "BEB_cross_section_Å²": {"8 eV": 0.18, "10 eV": 1.26, "12 eV": 2.78, "15 eV": 5.07, "20 eV": 10.0, "30 eV": 17.2, "50 eV": 23.1, "70 eV": 24.5, "100 eV": 24.0, "200 eV": 19.4, "500 eV": 11.6, "1000 eV": 7.05}, "its_peak": {"eV": 76, "Å²": 24.5}, "BEB_rate_coefficient_for_Maxwellian_electrons_m³_per_s": {"kT = 2 eV": 1.5e-15, "kT = 3 eV": 8.4e-15, "kT = 5 eV": 4.2e-14, "kT = 10 eV": 1.8e-13}, "agreement": "Its first level, at 7.20 eV, is within 1% of ωB97M-V's vertical ionisation energy. Its peak is 16% above that on Hartree–Fock's levels, and its rate at kT = 3 eV is 22% above theirs."}, "in_ωB97M-V": {"dipole_moment_D": 4.04, "mean_polarisability_Å³": 18.5}, "atoms_in_ωB97X-D3(BJ)_Å": "Mo 0.000 0.000 0.000; C 2.215 -0.419 -0.700; C 1.835 -1.255 0.399; C 0.779 -2.117 -0.027; C 0.507 -1.812 -1.408; C 1.383 -0.768 -1.798; H 3.011 0.323 -0.703; H 2.290 -1.250 1.389; H 0.325 -2.917 0.556; H -0.223 -2.310 -2.044; H 1.402 -0.292 -2.781; C -1.804 -0.640 0.468; O -2.789 -1.134 0.802; N 0.146 0.867 1.540; O 0.351 1.327 2.599", "notes_on_the_results": {"doubts": ["The double hybrid lies 0.89 eV outside the other functionals' range for the vertical ionisation energy. Either side may be wrong, as where one determinant describes a species badly.", "In the reference determinant of B2GP-PLYP-D3(BJ), MoCp(CO)(NO)⁺ at the neutral's structure is a mixture of spins (⟨S²⟩ is 1.54, against 0.75 for a pure doublet), which makes B2GP-PLYP-D3(BJ) less sure."]}, "run_times": ["ωB97X-D3(BJ) relaxations of a neutral species, with its vibrations, and its single points in four functionals and with spin–orbit coupling, and its ions at that structure, its Hartree–Fock orbitals and its dipole in small fields, in PySCF (15 atoms): 3,582 s on 8 vCPUs (AMD EPYC).", "ωB97X-D3(BJ) single points of a neutral and its cation, with the neutral's Hartree–Fock orbitals and G0W0 levels, in PySCF (15 atoms): 282 s on 8 vCPUs (AMD EPYC)."]}